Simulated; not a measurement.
{"formula": "Ba4Bi6Se13", "space_group": "P2_1/m", "property": "electric field gradients and quadrupole couplings", "method": {"name": "r²SCAN+rVV10", "program": "dft", "known_error": "In our tests on 74 crystals, 83 quadrupole couplings of various elements lay typically 10% from the measured ones, and within 25% four times in five, though small ones can be far off."}, "notes": ["The gradients are for atoms at rest. Vzz is the tensor's principal value of largest size. A coupling is the size of eQVzz/h, for the isotope's tabulated quadrupole moment Q (Stone, IAEA, INDC(NDS)-0833, 2021, and for Bi arXiv:2503.19488). A site's number counts its element's sites in the structure's order. The gradients are calculated with harder PAW data than usual, which can change the gradients at elements other than Bi by about a tenth.", "Spin–orbit coupling is left out, which can move the gradients at and beside Bi. In our tests it moved some heavy elements' by next to nothing, and Bi's in Bi₂Se₃ by over half.", "The remaining notes are on the crystal's structure and ground state.", "The ground state's band edges weren't searched for again with spin–orbit coupling, so its gap with that may be too wide. The ground state's two gaps alone don't show whether spin–orbit coupling has inverted the bands.", "Without spin–orbit coupling, the gap in r²SCAN+rVV10 of a compound of Pb, Bi or Po can be far wider than the real one, as it is in PbTe and Bi₂Te₃.", "With spin–orbit coupling a gap in r²SCAN+rVV10 is usually too narrow, unless the bands are inverted, so it needn't be nearer the real one than the gap without."], "caution": "Some of these results are doubtful; see the notes after them.", "values": {"sites": {"Ba1": {"Vzz_1e21_V_per_m2": -4.74, "asymmetry": 0.01, "isotope": "137Ba", "quadrupole_coupling_size_MHz": 27.0, "highest_NQR_line_MHz": 13.5}, "Ba2": {"Vzz_1e21_V_per_m2": -2.56, "asymmetry": 0.96, "isotope": "137Ba", "quadrupole_coupling_size_MHz": 14.6, "highest_NQR_line_MHz": 8.36}, "Ba3": {"Vzz_1e21_V_per_m2": -4.94, "asymmetry": 0.59, "isotope": "137Ba", "quadrupole_coupling_size_MHz": 28.2, "highest_NQR_line_MHz": 14.9}, "Ba4": {"Vzz_1e21_V_per_m2": 5.85, "asymmetry": 0.83, "isotope": "137Ba", "quadrupole_coupling_size_MHz": 33.4, "highest_NQR_line_MHz": 18.5}, "Bi1": {"Vzz_1e21_V_per_m2": -22.3, "asymmetry": 0.03, "Vzz_axis": "towards a neighbouring Se", "isotope": "209Bi", "quadrupole_coupling_size_MHz": 227, "highest_NQR_line_MHz": 37.8}, "Bi2": {"Vzz_1e21_V_per_m2": 2.55, "asymmetry": 0.8, "Vzz_axis": "at 53° to its shortest bond (to Se)", "isotope": "209Bi", "quadrupole_coupling_size_MHz": 26.1, "highest_NQR_line_MHz": 4.11}, "Bi3": {"Vzz_1e21_V_per_m2": -10.6, "asymmetry": 0.3, "Vzz_axis": "at 17° to its shortest bond (to Se)", "isotope": "209Bi", "quadrupole_coupling_size_MHz": 109, "highest_NQR_line_MHz": 18.0}, "Bi4": {"Vzz_1e21_V_per_m2": -22.3, "asymmetry": 0.11, "Vzz_axis": "towards a neighbouring Se", "isotope": "209Bi", "quadrupole_coupling_size_MHz": 228, "highest_NQR_line_MHz": 37.9}, "Bi5": {"Vzz_1e21_V_per_m2": -13.6, "asymmetry": 0.07, "Vzz_axis": "towards a neighbouring Se", "isotope": "209Bi", "quadrupole_coupling_size_MHz": 139, "highest_NQR_line_MHz": 23.1}, "Bi6": {"Vzz_1e21_V_per_m2": -22.9, "asymmetry": 0.08, "Vzz_axis": "along c", "isotope": "209Bi", "quadrupole_coupling_size_MHz": 233, "highest_NQR_line_MHz": 38.9}, "Se1": {"Vzz_1e21_V_per_m2": -16.9, "asymmetry": 0.14}, "Se2": {"Vzz_1e21_V_per_m2": 23.7, "asymmetry": 0.15}, "Se3": {"Vzz_1e21_V_per_m2": 4.15, "asymmetry": 0.74}, "Se4": {"Vzz_1e21_V_per_m2": -18.4, "asymmetry": 0.61}, "Se5": {"Vzz_1e21_V_per_m2": 19.9, "asymmetry": 0.26}, "Se6": {"Vzz_1e21_V_per_m2": -17.2, "asymmetry": 0.06}, "Se7": {"Vzz_1e21_V_per_m2": -25.1, "asymmetry": 0.4}, "Se8": {"Vzz_1e21_V_per_m2": 11.0, "asymmetry": 0.98}, "Se9": {"Vzz_1e21_V_per_m2": 26.0, "asymmetry": 0.2}, "Se10": {"Vzz_1e21_V_per_m2": -18.1, "asymmetry": 0.06}, "Se11": {"Vzz_1e21_V_per_m2": 5.82, "asymmetry": 0.16}, "Se12": {"Vzz_1e21_V_per_m2": 24.0, "asymmetry": 0.13}, "Se13": {"Vzz_1e21_V_per_m2": -9.08, "asymmetry": 0.37}}}, "structure": {"cell": {"a": 17.429, "b": 4.292, "c": 18.912, "beta": 91.07}, "sites": [["Ba", "2e", 0.0145, 0.25, 0.2563], ["Ba", "2e", 0.2744, 0.25, 0.3209], ["Ba", "2e", 0.4828, 0.25, 0.1541], ["Ba", "2e", 0.7443, 0.25, 0.2354], ["Bi", "2e", 0.0824, 0.25, 0.9241], ["Bi", "2e", 0.1061, 0.25, 0.5142], ["Bi", "2e", 0.3275, 0.25, 0.974], ["Bi", "2e", 0.5081, 0.25, 0.6156], ["Bi", "2e", 0.6893, 0.25, 0.4582], ["Bi", "2e", 0.8258, 0.25, 0.8848], ["Se", "2e", 0.0397, 0.25, 0.0871], ["Se", "2e", 0.1155, 0.25, 0.7827], ["Se", "2e", 0.2335, 0.25, 0.6199], ["Se", "2e", 0.2789, 0.25, 0.1317], ["Se", "2e", 0.3758, 0.25, 0.8354], ["Se", "2e", 0.3962, 0.25, 0.4654], ["Se", "2e", 0.5739, 0.25, 0.9878], ["Se", "2e", 0.5804, 0.25, 0.3309], ["Se", "2e", 0.5989, 0.25, 0.734], ["Se", "2e", 0.8034, 0.25, 0.0543], ["Se", "2e", 0.8082, 0.25, 0.5628], ["Se", "2e", 0.8502, 0.25, 0.7429], ["Se", "2e", 0.9728, 0.25, 0.4166]], "relaxed_in": "r²SCAN+rVV10", "starting_structure": "a guess, made by putting other elements into another crystal's structure, and relaxing or resizing it with learned potentials"}, "ground_state": {"method": "r²SCAN+rVV10", "program": "dft", "energy_above_hull_meV_per_atom": 0, "magnetic_order": "none"}, "notes_on_the_results": {"notes": ["By Löwdin's projections, Bi1's p orbital along the axis of Vzz holds 0.79 electrons, and the two across it 0.75 each on average; Bi4's p orbital along the axis of Vzz holds 0.81 electrons, and the two across it 0.75 each on average; Bi6's p orbital along the axis of Vzz holds 0.82 electrons, and the two across it 0.76 each on average. These counts move charge from anions to cations, so they compare only between sites with like neighbours, and to about 0.03 electron. In our tests an imbalance of under 0.2 electron followed the gradient poorly.", "Where the asymmetry is near 1, Vzz's sign and axis say little."]}, "run_times": {"this_property": ["r²SCAN+rVV10 single point with electric field gradients (46 atoms, 32 k-points, 800 eV cutoff): 8.9 min on 16 vCPUs (AMD EPYC).", "r²SCAN+rVV10 single point (46 atoms, 32 k-points): 2.4 min on 16 vCPUs (Intel Xeon).", "Together these used 3.0 vCPU-hours."]}}